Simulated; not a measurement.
{"formula": "Bi2Ge2Te5", "space_group": "R3m", "property": "band gap", "method": {"name": "HSE06, without phonons or spin–orbit coupling, but for the values that name the coupling", "program": "dft", "known_error": "In our tests on 56 compounds of Tl, Pb or Bi, HSE06 without spin–orbit coupling missed the measured gap by 0.5 eV on average, and was usually too wide."}, "notes": ["HSE06's band edges were sought on its k-mesh, at points where the ground state's bands lie at or near their edges, and where its own levels pointed to a narrower gap. So a place that symmetry doesn't fix is usually taken from those bands, and is only rough.", "The change that spin–orbit coupling makes to the gap is from HSE06 made self-consistent with it.", "In our tests on 16 gaps under 4 eV, HSE06 with the coupling was 0.2 eV narrower than measured on average, and it can be 1 eV narrower in an ionic crystal.", "Coordinates of k are in the reciprocal axes of the conventional cell."], "caution": "Some of these results are doubtful; see the notes after them.", "values": {"band_gap_eV": 0.47, "gap_type": "indirect", "valence_top_at": "near k = (0.05, 0.01, 1.2)", "conduction_bottom_at": "near k = (0.38, 0, 1.33)", "least_direct_gap_eV": 0.55, "least_direct_gap_at": "near k = (0.05, 0.01, 1.2)", "band_gap_with_spin_orbit_eV": 0.0}, "structure": {"cell": {"a": 4.264, "c": 54.364}, "sites": [["Bi", "3a", 0, 0, 0], ["Bi", "3a", 0, 0, 0.4108], ["Ge", "3a", 0, 0, 0.1944], ["Ge", "3a", 0, 0, 0.5936], ["Te", "3a", 0, 0, 0.1099], ["Te", "3a", 0, 0, 0.2999], ["Te", "3a", 0, 0, 0.5025], ["Te", "3a", 0, 0, 0.7045], ["Te", "3a", 0, 0, 0.9013]], "relaxed_in": "r²SCAN+rVV10", "starting_structure": "a calculated one from the Alexandria database"}, "ground_state": {"method": "r²SCAN+rVV10", "program": "dft", "energy_above_hull_meV_per_atom": 48, "band_gap_eV": 0.37, "band_gap_with_spin_orbit_eV": 0.0, "magnetic_order": "none"}, "notes_on_the_results": {"notes": ["With the coupling, any gap is under 0.05 eV.", "The remaining notes are on the crystal's structure and ground state.", "Another structure of this formula, one from the Materials Project in space group P-3m1, lies 12 meV per atom below the crystal."]}, "run_times": {"this_property": ["HSE06 single point with band energies, 2 runs (9 atoms): 43 s (49 k-points, bands at 5 k-points) and 53 s (64 k-points, bands at 4 k-points) on 16 vCPUs (AMD EPYC).", "HSE06+SOC single point with band energies (9 atoms, 49 k-points, bands at 4 k-points): 4.2 min on 32 vCPUs (AMD EPYC).", "Together these used 2.7 vCPU-hours."]}}